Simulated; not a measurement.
{"series": "Ions by the loss of Cl from MCl2(NC4H8), in the gas", "what_changes": "the central atom, M", "about": "These values are gathered from the members' own records, and the series may have further members that aren't given here. A pair of members is compared in the methods that have both. The methods disagree on it if two put it in opposite orders, each by more than any stated margin, and it's otherwise too close to tell if one is within that margin. Signs are counted likewise. A percentage is null where the mean size is within the margin. Agreement between methods doesn't show that they're right.", "quantities": [{"quantity": "the threshold at 0 K of dissociative attachment, with the electron on what is lost, in eV", "methods_and_checks": ["A threshold is the least energy that an electron has to bring for the parts at rest, with no barrier or resonance calculated, and a negative one means that the step gives out energy. Single points in PySCF, in a triple-zeta basis with diffuse functions (quadruple zeta for CCSD(T)), on ωB97X-D3(BJ) structures, with a shared spin–orbit shift and, unless the value is vertical, zero-point energy. A member may never have been made. Each ion has the lowest form that any start reached. Other isomers weren't searched for, and may lie lower. Thresholds of attachment aren't checked against measurements."], "members": [{"member": "e⁻ + BCl2(NC4H8) → BCl(NC4H8) + Cl⁻", "ωB97M-V": 1.72, "PBE0-D3(BJ)": 1.61, "r²SCAN-D4": 1.49, "B2GP-PLYP-D3(BJ)": 1.64, "CCSD(T)": 1.67}, {"member": "e⁻ + AlCl2(NC4H8) → AlCl(NC4H8) + Cl⁻", "ωB97M-V": 1.62, "PBE0-D3(BJ)": 1.45, "r²SCAN-D4": 1.44, "B2GP-PLYP-D3(BJ)": 1.54, "CCSD(T)": 1.58}, {"member": "e⁻ + GaCl2(NC4H8) → GaCl(NC4H8) + Cl⁻", "ωB97M-V": 0.78, "PBE0-D3(BJ)": 0.78, "r²SCAN-D4": 0.73, "B2GP-PLYP-D3(BJ)": 0.83, "CCSD(T)": 0.87}, {"member": "e⁻ + InCl2(NC4H8) → InCl(NC4H8) + Cl⁻", "ωB97M-V": 0.06, "PBE0-D3(BJ)": -0.01, "r²SCAN-D4": -0.08, "B2GP-PLYP-D3(BJ)": 0.05, "CCSD(T)": 0.15}], "agreement": {"margin": 0.05, "all methods": {"on_each_member's_sign": {"agree": 3, "disagree": 1}, "on_each_pair's_order": {"agree": 5, "disagree": 0, "too_close_to_tell": 1}}, "PBE0-D3(BJ) against ωB97M-V": {"on_each_member's_sign": {"agree": 3, "disagree": 0, "too_close_to_tell": 1}, "on_each_pair's_order": {"agree": 6, "disagree": 0}, "mean_difference": -0.0875, "mean_absolute_difference_as_percent_of_the_mean_size": 8.4, "mean_absolute_difference_in_changes_between_members_as_percent_of_their_mean_size": 9.5}, "r²SCAN-D4 against ωB97M-V": {"on_each_member's_sign": {"agree": 3, "disagree": 1}, "on_each_pair's_order": {"agree": 5, "disagree": 0, "too_close_to_tell": 1}, "mean_difference": -0.15, "mean_absolute_difference_as_percent_of_the_mean_size": 14.4, "mean_absolute_difference_in_changes_between_members_as_percent_of_their_mean_size": 10.0}, "B2GP-PLYP-D3(BJ) against ωB97M-V": {"on_each_member's_sign": {"agree": 3, "disagree": 0, "too_close_to_tell": 1}, "on_each_pair's_order": {"agree": 6, "disagree": 0}, "mean_difference": -0.03, "mean_absolute_difference_as_percent_of_the_mean_size": 5.3, "mean_absolute_difference_in_changes_between_members_as_percent_of_their_mean_size": 7.9}, "CCSD(T) against ωB97M-V": {"on_each_member's_sign": {"agree": 4, "disagree": 0}, "on_each_pair's_order": {"agree": 6, "disagree": 0}, "mean_difference": 0.0225, "mean_absolute_difference_as_percent_of_the_mean_size": 6.5, "mean_absolute_difference_in_changes_between_members_as_percent_of_their_mean_size": 9.5}}}, {"quantity": "the threshold at 0 K of dissociative ionisation, in eV", "methods_and_checks": ["A threshold is the least energy that an electron has to bring for the parts at rest, with no barrier or resonance calculated, and a negative one means that the step gives out energy. Single points in PySCF, in a triple-zeta basis with diffuse functions (quadruple zeta for CCSD(T)), on ωB97X-D3(BJ) structures, with a shared spin–orbit shift and, unless the value is vertical, zero-point energy. A member may never have been made. Each ion has the lowest form that any start reached. Other isomers weren't searched for, and may lie lower. The check that follows covers only the members that are marked as within it. On 16 measured thresholds of dissociative ionisation (of halomethanes, three hydrides and three carbonyls), ωB97M-V is off by a mean of 0.25 eV (2.1%), which passes the limit of 3% that was set beforehand, as do its trends."], "members": [{"member": "e⁻ + BCl2(NC4H8) → BCl(NC4H8)⁺ + Cl + 2 e⁻", "ωB97M-V": 11.39, "PBE0-D3(BJ)": 11.41, "r²SCAN-D4": 11.39, "B2GP-PLYP-D3(BJ)": 11.29, "CCSD(T)": 11.43}, {"member": "e⁻ + AlCl2(NC4H8) → AlCl(NC4H8)⁺ + Cl + 2 e⁻", "ωB97M-V": 12.04, "PBE0-D3(BJ)": 12.0, "r²SCAN-D4": 12.08, "B2GP-PLYP-D3(BJ)": 11.95, "CCSD(T)": 12.07}, {"member": "e⁻ + GaCl2(NC4H8) → GaCl(NC4H8)⁺ + Cl + 2 e⁻", "ωB97M-V": 11.39, "PBE0-D3(BJ)": 11.33, "r²SCAN-D4": 11.41, "B2GP-PLYP-D3(BJ)": 11.31, "CCSD(T)": 11.43}, {"member": "e⁻ + InCl2(NC4H8) → InCl(NC4H8)⁺ (as loosely held pieces) + Cl + 2 e⁻", "note": "InCl(NC4H8)⁺ has 1 stretched or broken In–N bond (5.54 Å), 1 stretched or broken C–H bond (2.01 Å) and 1 new N–H contact at a bonding distance (1.03 Å). Without the long bonds, its pieces are InCl (Hirshfeld charge +0.16) and C4H8N (Hirshfeld charge +0.84). So this value isn't comparable with an intact ion's.", "ωB97M-V": 8.56, "PBE0-D3(BJ)": 8.52, "r²SCAN-D4": 8.66, "B2GP-PLYP-D3(BJ)": 8.45, "CCSD(T)": 8.57}], "agreement": {"margin": 0.05, "all methods": {"on_each_member's_sign": {"agree": 4, "disagree": 0}, "on_each_pair's_order": {"agree": 5, "disagree": 0, "too_close_to_tell": 1}}, "PBE0-D3(BJ) against ωB97M-V": {"on_each_member's_sign": {"agree": 4, "disagree": 0}, "on_each_pair's_order": {"agree": 5, "disagree": 0, "too_close_to_tell": 1}, "mean_difference": -0.03, "mean_absolute_difference_as_percent_of_the_mean_size": 0.4, "mean_absolute_difference_in_changes_between_members_as_percent_of_their_mean_size": 2.3}, "r²SCAN-D4 against ωB97M-V": {"on_each_member's_sign": {"agree": 4, "disagree": 0}, "on_each_pair's_order": {"agree": 5, "disagree": 0, "too_close_to_tell": 1}, "mean_difference": 0.04, "mean_absolute_difference_as_percent_of_the_mean_size": 0.4, "mean_absolute_difference_in_changes_between_members_as_percent_of_their_mean_size": 3.1}, "B2GP-PLYP-D3(BJ) against ωB97M-V": {"on_each_member's_sign": {"agree": 4, "disagree": 0}, "on_each_pair's_order": {"agree": 5, "disagree": 0, "too_close_to_tell": 1}, "mean_difference": -0.095, "mean_absolute_difference_as_percent_of_the_mean_size": 0.9, "mean_absolute_difference_in_changes_between_members_as_percent_of_their_mean_size": 1.0}, "CCSD(T) against ωB97M-V": {"on_each_member's_sign": {"agree": 4, "disagree": 0}, "on_each_pair's_order": {"agree": 5, "disagree": 0, "too_close_to_tell": 1}, "mean_difference": 0.03, "mean_absolute_difference_as_percent_of_the_mean_size": 0.3, "mean_absolute_difference_in_changes_between_members_as_percent_of_their_mean_size": 1.0}}}, {"quantity": "the threshold at 0 K of dissociative attachment, with the electron on what remains, in eV", "methods_and_checks": ["A threshold is the least energy that an electron has to bring for the parts at rest, with no barrier or resonance calculated, and a negative one means that the step gives out energy. Single points in PySCF, in a triple-zeta basis with diffuse functions (quadruple zeta for CCSD(T)), on ωB97X-D3(BJ) structures, with a shared spin–orbit shift and, unless the value is vertical, zero-point energy. A member may never have been made. Each ion has the lowest form that any start reached. Other isomers weren't searched for, and may lie lower. Thresholds of attachment aren't checked against measurements."], "members": [{"member": "e⁻ + BCl2(NC4H8) → BCl(NC4H8)⁻ + Cl", "ωB97M-V": 4.67, "PBE0-D3(BJ)": 4.76, "r²SCAN-D4": 4.73, "B2GP-PLYP-D3(BJ)": 4.71, "CCSD(T)": 4.57}, {"member": "e⁻ + AlCl2(NC4H8) → AlCl(NC4H8)⁻ + Cl", "ωB97M-V": 3.33, "PBE0-D3(BJ)": 3.3, "r²SCAN-D4": 3.43, "B2GP-PLYP-D3(BJ)": 3.38, "CCSD(T)": 3.3}, {"member": "e⁻ + GaCl2(NC4H8) → GaCl(NC4H8)⁻ + Cl", "ωB97M-V": 1.93, "PBE0-D3(BJ)": 2.01, "r²SCAN-D4": 2.01, "B2GP-PLYP-D3(BJ)": 2.01, "CCSD(T)": 1.98}, {"member": "e⁻ + InCl2(NC4H8) → InCl(NC4H8)⁻ + Cl", "ωB97M-V": 1.19, "PBE0-D3(BJ)": 1.19, "r²SCAN-D4": 1.16, "B2GP-PLYP-D3(BJ)": 1.09, "CCSD(T)": 1.11}], "agreement": {"margin": 0.05, "all methods": {"on_each_member's_sign": {"agree": 4, "disagree": 0}, "on_each_pair's_order": {"agree": 6, "disagree": 0}}, "PBE0-D3(BJ) against ωB97M-V": {"on_each_member's_sign": {"agree": 4, "disagree": 0}, "on_each_pair's_order": {"agree": 6, "disagree": 0}, "mean_difference": 0.035, "mean_absolute_difference_as_percent_of_the_mean_size": 1.8, "mean_absolute_difference_in_changes_between_members_as_percent_of_their_mean_size": 3.7}, "r²SCAN-D4 against ωB97M-V": {"on_each_member's_sign": {"agree": 4, "disagree": 0}, "on_each_pair's_order": {"agree": 6, "disagree": 0}, "mean_difference": 0.0525, "mean_absolute_difference_as_percent_of_the_mean_size": 2.4, "mean_absolute_difference_in_changes_between_members_as_percent_of_their_mean_size": 3.5}, "B2GP-PLYP-D3(BJ) against ωB97M-V": {"on_each_member's_sign": {"agree": 4, "disagree": 0}, "on_each_pair's_order": {"agree": 6, "disagree": 0}, "mean_difference": 0.0175, "mean_absolute_difference_as_percent_of_the_mean_size": 2.4, "mean_absolute_difference_in_changes_between_members_as_percent_of_their_mean_size": 4.6}, "CCSD(T) against ωB97M-V": {"on_each_member's_sign": {"agree": 4, "disagree": 0}, "on_each_pair's_order": {"agree": 6, "disagree": 0}, "mean_difference": -0.04, "mean_absolute_difference_as_percent_of_the_mean_size": 2.3, "mean_absolute_difference_in_changes_between_members_as_percent_of_their_mean_size": 4.2}}}]}